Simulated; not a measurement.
{"formula": "Rb6BaCl8", "space_group": "Fm-3m", "property": "relaxed structure and formation energy", "method": {"name": "r²SCAN+rVV10", "program": "dft"}, "notes": ["A learned potential took the relaxation's first steps, and DFT finished it. No distortion of lower symmetry was looked for, except any that an order of spins or orbitals brings, so the crystal may be unstable against one.", "The hull is built from a list of measured and predicted phases of these elements, in the same method. Most of those were relaxed by a learned potential and then loosely by DFT, which in a few left the potential's cell as it was.", "A label such as Cl1 counts that element's sites, in the structure's order.", "The formation energy is relative to bcc Rb, bcc Ba and Cl₂ molecules.", "Our list of phases has no other structure of this formula, so none was compared.", "The gap of a halide in r²SCAN+rVV10 is typically 25 to 35% too narrow, by our tests."], "values": {"formation_energy_eV_per_atom": -2.388, "energy_above_hull_meV_per_atom": 43, "cohesive_energy_eV_per_atom": 3.57, "band_gap_eV": 5.68, "gap_is_direct": true, "least_direct_gap_eV": 5.68, "density_g_per_cm3": 2.73, "volume_Å3_per_atom": 37.82, "magnetic_order": "none", "dimensions_of_bonding": 3, "is_polar": false, "nearest_neighbours_Å": {"Ba–Cl": 3.04, "Rb–Cl": 3.29}, "neighbours": {"Rb": "6 Cl at 3.29 Å [RbCl₆ octahedron, angles 81 to 99°]", "Ba": "6 Cl at 3.04 Å [BaCl₆ octahedron]", "Cl1": "6 Rb at 3.29 Å", "Cl2": "1 Ba at 3.04 Å and 4 Rb at 3.29 Å"}, "lowest_mixture_of_other_formulas": [{"formula": "RbCl", "space_group": "Pm-3m", "share_of_atoms": 0.533, "formation_energy_eV_per_atom": -2.282, "structure_is_from": "the Materials Project"}, {"formula": "Rb2BaCl4", "space_group": "I-42d", "share_of_atoms": 0.467, "formation_energy_eV_per_atom": -2.602, "structure_is_from": "the Materials Project"}], "energy_above_that_mixture_meV_per_atom": 43}, "structure": {"cell": {"a": 13.141}, "sites": [["Rb", "24d", 0, 0.25, 0.25], ["Ba", "4a", 0, 0, 0], ["Cl", "8c", 0.25, 0.25, 0.25], ["Cl", "24e", 0.231, 0, 0]], "relaxed_in": "r²SCAN+rVV10", "before_relaxation": {"source": "a calculated one from the Alexandria database", "space_group": "Fm-3m", "cell": {"a": 13.441}, "sites": [["Rb", "24d", 0, 0.25, 0.25], ["Ba", "4a", 0, 0, 0], ["Cl", "8c", 0.25, 0.25, 0.25], ["Cl", "24e", 0.2284, 0, 0]]}}, "notes_on_the_results": {"notes": ["The RbCl in the mixture lies 5 meV per atom below its usual form, which is in space group Fm-3m (COD 9009736).", "The relaxed crystal is itself among the listed phases, one from Alexandria.", "No moments survive from a start with parallel spins.", "The band gap is direct, at Γ."], "on_the_method": {"known_error": "On compounds with a large volume per atom in our tests, it missed measured formation enthalpies by 0.06 eV per atom and volumes by 1.7% on average. Its competing phases and elements may have used any of our builds. Put on one zero, their energies agreed within 0.13 meV per atom in nine of ten, but about one magnetic run in fifty ended in another state."}}, "run_times": {"relaxation_and_ground_state": ["The learned potential PET-MAD, first guess at the structure, which DFT may not use (15 atoms): 15 s on 4 vCPUs (Intel Xeon).", "r²SCAN+rVV10 single point (15 atoms, 16 k-points, spin-polarised): 8 s on 4 vCPUs (AMD EPYC).", "r²SCAN+rVV10 relaxation (15 atoms, 16 k-points, 5 steps): 12 s on 4 vCPUs (AMD EPYC).", "r²SCAN+rVV10 relaxation (15 atoms, 4×4×4 k-mesh, 2 steps): 6 s on 16 vCPUs (AMD EPYC).", "r²SCAN+rVV10 single point with band energies (15 atoms, 16 k-points, bands at 22 k-points): 5 s on 16 vCPUs (AMD EPYC).", "r²SCAN+rVV10 single point with band energies (15 atoms, 16 k-points, bands at 6 k-points): 10 s on 4 vCPUs (AMD EPYC).", "Together these used 5.9 vCPU-minutes."]}}